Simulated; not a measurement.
{"formula": "KB3O5", "space_group": "P2_1/c", "property": "relaxed structure and ground state", "method": {"name": "HSE06", "program": "VASP 6.6.1", "in_general": "The crystal is relaxed with density functional theory in VASP, a plane-wave PAW code, using HSE06, a hybrid functional with a quarter of exact exchange at short range, with spin. DFT starts from a learned potential's guess (PET-MAD or PET-OMat) where that lies near the starting structure, and from the starting structure too where the guess goes far. A few collinear magnetic orders are tried wherever a moment survives, and the relaxation keeps the starting symmetry unless such an order lowers it. All this is at 0 K, for perfectly ordered crystals, without zero-point energy, spin–orbit coupling, a Hubbard U or long-range dispersion forces. VASP gives the energies, forces and stresses, and our own optimiser moves the atoms and the cell, with the stress corrected for the finite cutoff."}, "values": {"volume_Å3_per_atom": 12.26, "density_g_per_cm3": 2.28, "formation_energy_eV_per_atom": -2.52, "magnetic_order": "none"}, "structure": {"cell": {"a": 9.381, "b": 6.67, "c": 21.216, "beta": 94.03}, "sites": [["K", "4e", 0.0696, 0.0269, 0.2587], ["K", "4e", 0.2371, 0.6996, 0.5373], ["K", "4e", 0.4059, 0.6801, 0.3836], ["B", "4e", 0.018, 0.2014, 0.1123], ["B", "4e", 0.1055, 0.1413, 0.8988], ["B", "4e", 0.1444, 0.0055, 0.4195], ["B", "4e", 0.2018, 0.0777, 0.6663], ["B", "4e", 0.2555, 0.2421, 0.5702], ["B", "4e", 0.3265, 0.2515, 0.9622], ["B", "4e", 0.3557, 0.6938, 0.2156], ["B", "4e", 0.4179, 0.0047, 0.2795], ["B", "4e", 0.4829, 0.2053, 0.3714], ["O", "4e", 0.02, 0.0022, 0.8689], ["O", "4e", 0.0635, 0.1584, 0.3903], ["O", "4e", 0.0833, 0.1959, 0.6688], ["O", "4e", 0.1087, 0.6901, 0.9129], ["O", "4e", 0.1212, 0.1845, 0.0636], ["O", "4e", 0.2236, 0.9265, 0.7078], ["O", "4e", 0.2275, 0.0977, 0.9336], ["O", "4e", 0.2639, 0.0473, 0.4567], ["O", "4e", 0.2976, 0.1192, 0.6209], ["O", "4e", 0.3252, 0.8607, 0.2573], ["O", "4e", 0.3566, 0.2105, 0.0296], ["O", "4e", 0.3846, 0.0844, 0.3375], ["O", "4e", 0.3973, 0.7324, 0.6547], ["O", "4e", 0.4601, 0.2347, 0.9309], ["O", "4e", 0.4666, 0.5677, 0.2486]], "relaxed_in": "HSE06", "starting_structure": "one from the Crystallography Open Database (Filatov et al., 2004), in which we moved two misplaced O atoms to complete its borate groups", "before_relaxation": {"space_group": "P2_1/c", "cell": {"a": 9.319, "b": 6.648, "c": 21.094, "beta": 94.38}, "sites": [["K", "4e", 0.0681, 0.0364, 0.2601], ["K", "4e", 0.2305, 0.6987, 0.5378], ["K", "4e", 0.4034, 0.6857, 0.3836], ["B", "4e", 0.0176, 0.2026, 0.112], ["B", "4e", 0.106, 0.1423, 0.9003], ["B", "4e", 0.1471, 0.0038, 0.4208], ["B", "4e", 0.2006, 0.0729, 0.6672], ["B", "4e", 0.255, 0.2394, 0.5708], ["B", "4e", 0.3315, 0.2496, 0.9634], ["B", "4e", 0.3526, 0.7031, 0.2159], ["B", "4e", 0.4161, 0.0157, 0.279], ["B", "4e", 0.4854, 0.2147, 0.3722], ["O", "4e", 0.0178, 0.0047, 0.8698], ["O", "4e", 0.0616, 0.157, 0.3927], ["O", "4e", 0.0824, 0.194, 0.6693], ["O", "4e", 0.1127, 0.6931, 0.9129], ["O", "4e", 0.1206, 0.1919, 0.0627], ["O", "4e", 0.2214, 0.916, 0.7075], ["O", "4e", 0.2298, 0.0962, 0.9343], ["O", "4e", 0.2695, 0.0461, 0.4576], ["O", "4e", 0.2992, 0.1155, 0.6224], ["O", "4e", 0.3292, 0.8743, 0.2507], ["O", "4e", 0.36, 0.2093, 0.0316], ["O", "4e", 0.3835, 0.098, 0.3376], ["O", "4e", 0.3934, 0.7232, 0.6542], ["O", "4e", 0.4656, 0.2299, 0.9328], ["O", "4e", 0.4668, 0.5771, 0.2489]]}}, "notes_on_the_results": {"notes": ["Relaxed KB₃O₅: space group P2_1/c, 108 atoms in the primitive cell, 12.26 Å³ per atom, 2.28 g/cm³", "Neighbours: K1 has 7 O (6 at 2.63 to 2.93 and 1 at 3.31 Å) [2 more O at 3.55 to 3.57 Å]. K2 has 10 O (7 at 2.83 to 2.96 and 3 at 3.34 to 3.49 Å) [2 more O at 3.86 to 3.93 Å]. K3 has 10 O at 2.76 to 3.44 Å [1 more O at 3.81 Å]. B1, B6 and B7 have 4 O at 1.46 to 1.48 Å. B2, B3, B4, B5, B8 and B9 have 3 O at 1.34 to 1.40 Å. O1, O5, O6 and O15 have 2 B at 1.34 to 1.48 Å (122 to 131° apart) and 1 K at 2.78 to 3.05 Å. O2, O12 and O13 have 2 B at 1.35 to 1.46 Å (120 to 123° apart) and 2 K (1 at 2.83 to 2.93 and 1 at 3.31 to 3.44 Å). O3, O7, O11 and O14 have 2 B at 1.35 to 1.48 Å (119 to 127° apart) and 2 K at 2.63 to 2.97 Å. O4, O8 and O9 have 2 B at 1.35 to 1.47 Å (120 to 135° apart) and 2 K at 2.90 to 3.34 Å. O10 has 2 B at 1.36 and 1.46 Å (127° apart) and 2 K at 2.64 and 2.99 Å. The shortest K–B distance is 3.10 Å and K–K 3.59 Å.", "DFT ends in this structure both from the starting structure and from a learned potential's guess. Those two relaxations were in r²SCAN, from whose result HSE06 went on.", "Formation energy: −2.520 eV per atom, from bcc K (space group Im-3m), α-rhombohedral B (space group R-3m) and O₂ molecules.", "Magnetism: no moments.", "r²SCAN had relaxed the crystal to 12.04 Å³ per atom.", "Band gap (HSE06): no result, since the search for the band edges couldn't be completed."]}, "run_times": {"this_calculation": ["The learned potential PET-MAD, first guess at the structure, which DFT may not use (108 atoms): 45 s on 4 vCPUs (AMD EPYC).", "VASP, r²SCAN single point, 5 runs (108 atoms): from 10 min (2 k-points) to 42 min (18 k-points) on 16 vCPUs, summing to 2.5 h.", "The learned potential PET-OMat, finite-difference Hessian to precondition DFT's relaxation, 3 runs (108 atoms): 58 s to 1.8 min each on 4 vCPUs (AMD EPYC), summing to 4.2 min.", "VASP, r²SCAN relaxation, 2 runs (108 atoms): 45 min (6 k-points, 3 steps) and 80 min (4 k-points, 7 steps) on 16 vCPUs.", "VASP, HSE06 relaxation (108 atoms, 2 k-points, 5 steps): 6.5 h on 32 vCPUs (AMD EPYC).", "VASP, r²SCAN single point with band energies (108 atoms, 8 k-points, bands at 59 k-points): 3.4 h on 16 vCPUs (AMD EPYC).", "Together these used 336 vCPU-hours."]}}